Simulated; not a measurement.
{"material": "amorphous Zr₆₅Ba₁₉Ti₁₆ oxide", "family": "amorphous high-κ oxides", "design": {"base": "Zr", "second": "Ti", "second_percent": 16, "third": "Ba", "third_percent": 19, "fourth": null, "fourth_percent": 0, "nitrogen": 0}, "nominal_atomic_percent": {"Ba": 6.76, "O": 64.41, "Ti": 5.69, "Zr": 23.13}, "method": "One cell of this glass, which learned potentials quenched from the melt and DFT then relaxed. One cell's values scatter about the glass's. Springs kept the hot anions from pairing. So fast a quench leaves more disorder than a real glass has, and the composition may really crystallise or unmix. VASP then calculated the cells in r²SCAN+rVV10 at one k-point, without spin. A cell counts as relaxed if no force is over 0.15 eV/Å. A learned potential proposes how the ions follow a strain or a field, and directions in which it slides are pinned. That can leave one cell's modulus a fifth too high. The moduli are Voigt's averages, an upper bound. Neighbours are counted within 1.32 times the cation's usual distance to its three nearest anions, and their means are over the cations. The mean bond length averages each kind of bond's median. The formation energy is from the elements' crystals and molecules, whose runs had their own cutoff and k-meshes, with no correction. The electrons' responses are plain r²SCAN's. The spectrum is of independent electrons on a finer mesh, with the empty bands raised by HSE06's shift. Tauc's line is fitted where α is 30,000 to 200,000 per cm, and no gap is given where it ends well below the cells' lowest transitions. The index is at 633 nm, from ε∞ in a finite field, with that spectrum's dispersion.", "check_against_measurements": {"summary": "Against measurements on dense films and bulk glasses of oxides and oxynitrides, this method's mean error, and its root-mean-square error in a change, were: density 1% low and 5% (45 cases); Young's modulus 18% low and 21% (29 cases); index 1% high and 3% (34 cases); dielectric constant κ 3% low and 37% (76 cases); Tauc gap 13% low and 23% (31 cases, and 1 with no value). Over amorphous materials of all sorts, they were 1% high and 2% for 50 bond lengths, and 1% high and 13% for 53 coordination numbers. No formation energy or thermal conductivity was compared.", "properties": {"density": {"bar": "met", "least_change_taken_as_resolved": "12%"}, "Young's modulus": {"bar": "missed, with an error in a change of 21% (23% among films), against a bar of 11% and 64% for predicting no change", "least_change_taken_as_resolved": "26%"}, "refractive index": {"bar": "missed, with an error in a change of 4.1% among films, against a bar of 3.5% and 19% for predicting no change", "least_change_taken_as_resolved": "7%"}, "dielectric constant κ": {"bar": "missed, with an error in a change of 37% (45% among films), against a bar of 15% and 90% for predicting no change", "least_change_taken_as_resolved": "57%"}, "Tauc gap": {"bar": "missed, with an error in a change of 23%, against a bar of 9% and 39% for predicting no change", "least_change_taken_as_resolved": "26%"}, "mean bond length": {"bar": "missed, with an error in a change of 2.7% among films, against a bar of 2% and 22% for predicting no change", "least_change_taken_as_resolved": "4%"}, "mean coordination number": {"bar": "missed, with an error in a change of 13% (15% among films), against a bar of 10% and 69% for predicting no change", "least_change_taken_as_resolved": "17%"}}}, "known_limit": "In the comparison with measurements, five of nine films with much La or Zr had a calculated κ of 1.6 to 1.8 times the measured one, though two of LaLuO₃ had a third too little. So a rise in κ that comes from adding either may not be real.", "atoms_in_the_cell": {"Ba": 7, "O": 65, "Ti": 6, "Zr": 23}, "density_g_per_cm3": 5.089, "youngs_modulus_gpa": 82.55, "mean_coordination": 6.444, "mean_bond_length_angstrom": 2.266, "formation_energy_ev_per_atom": -3.558, "static_dielectric_constant": 18.174, "refractive_index": 2.082, "tauc_gap_ev": 4.773, "bulk_modulus_gpa": 79.105, "shear_modulus_gpa": 31.126, "electronic_dielectric_constant": 4.185, "hse06_gap_between_levels_at_gamma_ev": 4.782, "failures": [], "structure_from_the_learned_potential": {"cubic_cell_side_angstrom": 11.289, "positions_angstrom": {"Ba": [[2.13, 3.398, 1.49], [7.186, 5.755, 9.687], [7.834, 2.529, 4.702], [11.053, 6.524, 10.416], [3.064, 5.57, 8.482], [5.464, 1.695, 8.148], [7.767, 7.063, 5.702]], "O": [[6.789, 6.929, 1.847], [3.544, 5.462, 5.725], [9.723, 2.737, 7.616], [0.79, 4.398, 5.218], [3.907, 5.396, 2.162], [1.148, 3.508, 7.559], [7.66, 8.116, 8.204], [5.887, 4.323, 0.361], [3.332, 7.972, 3.688], [5.193, 6.972, 7.25], [5.85, 1.289, 10.607], [5.6, 6.926, 4.202], [8.202, 10.244, 0.03], [10.468, 3.218, 2.976], [5.852, 3.773, 6.593], [7.547, 9.173, 3.791], [9.696, 5.361, 5.583], [10.582, 8.757, 8.894], [3.553, 3.241, 9.191], [8.675, 7.703, 10.896], [2.439, 10.702, 2.489], [8.906, 11.038, 8.304], [3.612, 2.643, 4.969], [2.286, 0.133, 9.157], [9.189, 2.042, 0.159], [4.389, 10.44, 11.203], [2.488, 1.418, 7.126], [9.668, 9.54, 2.192], [1.047, 5.555, 2.456], [11.131, 1.136, 9.148], [9.868, 8.865, 5.912], [1.618, 1.843, 3.676], [9.553, 5.985, 2.794], [2.413, 8.616, 6.253], [5.855, 4.05, 3.882], [9.579, 4.649, 0.171], [10.619, 10.398, 11.19], [9.702, 5.014, 8.816], [4.03, 8.129, 1.222], [8.091, 11.143, 5.507], [4.076, 1.378, 1.98], [6.375, 9.419, 1.304], [7.707, 3.229, 9.72], [0.567, 3.545, 10.214], [9.257, 0.695, 3.315], [4.522, 10.429, 7.846], [0.135, 10.428, 3.885], [5.612, 0.849, 5.049], [6.581, 10.104, 9.557], [1.823, 9.974, 0.09], [2.003, 8.861, 8.911], [7.72, 3.749, 2.116], [0.472, 6.424, 7.639], [1.088, 8.324, 2.376], [5.785, 9.131, 5.987], [11.023, 1.544, 5.47], [4.802, 7.788, 9.639], [5.034, 10.248, 3.549], [11.253, 0.819, 1.752], [0.475, 10.487, 7.319], [2.716, 10.893, 5.157], [7.188, 0.819, 1.35], [2.246, 6.909, 11.159], [0.563, 7.566, 4.904], [2.262, 1.441, 11.255]], "Ti": [[6.411, 10.46, 4.921], [6.279, 10.891, 11.251], [4.734, 4.077, 5.302], [9.411, 4.39, 1.921], [3.163, 0.208, 0.852], [11.087, 1.51, 3.476]], "Zr": [[7.058, 2.637, 0.213], [0.251, 8.319, 7.001], [1.907, 2.219, 9.19], [1.802, 9.237, 4.245], [5.306, 8.413, 2.723], [1.633, 2.581, 5.69], [10.252, 0.792, 7.364], [11.198, 5.833, 4.114], [9.19, 0.361, 1.201], [5.886, 5.134, 2.173], [10.77, 4.656, 7.13], [3.835, 0.738, 3.876], [8.654, 9.394, 9.431], [4.185, 7.331, 5.579], [2.508, 6.861, 1.904], [9.883, 3.138, 9.793], [0.623, 10.373, 9.622], [5.719, 8.822, 8.149], [3.303, 8.628, 10.599], [0.474, 10.09, 1.652], [9.375, 10.061, 4.315], [2.663, 10.627, 7.28], [8.128, 8.458, 1.33]]}}, "structure_relaxed_by_dft": {"cubic_cell_side_angstrom": 11.27, "positions_angstrom": {"Ba": [[2.106, 3.381, 1.505], [7.159, 5.747, 9.671], [7.861, 2.562, 4.749], [11.03, 6.498, 10.404], [3.043, 5.579, 8.489], [5.463, 1.679, 8.135], [7.761, 7.067, 5.687]], "O": [[6.763, 6.926, 1.851], [3.526, 5.436, 5.734], [9.68, 2.728, 7.576], [0.796, 4.399, 5.208], [3.889, 5.382, 2.181], [1.136, 3.497, 7.546], [7.656, 8.087, 8.184], [5.876, 4.312, 0.375], [3.335, 7.979, 3.68], [5.202, 6.95, 7.224], [5.834, 1.276, 10.597], [5.582, 6.89, 4.198], [8.192, 10.216, 0.044], [10.468, 3.256, 2.983], [5.861, 3.761, 6.601], [7.546, 9.159, 3.778], [9.648, 5.31, 5.541], [10.574, 8.738, 8.888], [3.546, 3.24, 9.178], [8.667, 7.68, 10.882], [2.453, 10.699, 2.468], [8.892, 11.003, 8.299], [3.616, 2.639, 4.96], [2.281, 0.133, 9.143], [9.172, 2.032, 0.151], [4.38, 10.421, 11.175], [2.501, 1.42, 7.117], [9.669, 9.535, 2.196], [1.012, 5.556, 2.41], [11.101, 1.142, 9.126], [9.87, 8.844, 5.891], [1.627, 1.829, 3.68], [9.509, 6.007, 2.769], [2.404, 8.588, 6.247], [5.867, 4.043, 3.898], [9.529, 4.635, 0.16], [10.592, 10.4, 11.176], [9.663, 5.006, 8.787], [4.02, 8.121, 1.212], [8.104, 11.132, 5.511], [4.083, 1.399, 1.968], [6.353, 9.392, 1.293], [7.675, 3.208, 9.695], [0.555, 3.559, 10.2], [9.255, 0.721, 3.322], [4.514, 10.405, 7.836], [0.149, 10.439, 3.878], [5.609, 0.858, 5.059], [6.575, 10.067, 9.546], [1.815, 9.953, 0.068], [1.994, 8.843, 8.863], [7.708, 3.742, 2.125], [0.462, 6.397, 7.638], [1.088, 8.32, 2.364], [5.788, 9.124, 5.967], [11.009, 1.551, 5.462], [4.79, 7.764, 9.61], [5.047, 10.253, 3.534], [11.24, 0.839, 1.753], [0.466, 10.477, 7.3], [2.725, 10.86, 5.146], [7.175, 0.806, 1.365], [2.252, 6.884, 11.124], [0.571, 7.533, 4.885], [2.246, 1.443, 11.232]], "Ti": [[6.41, 10.462, 4.908], [6.279, 10.856, 11.238], [4.738, 4.067, 5.309], [9.388, 4.396, 1.917], [3.179, 0.226, 0.845], [11.067, 1.523, 3.481]], "Zr": [[7.039, 2.625, 0.218], [0.278, 8.289, 7.006], [1.895, 2.22, 9.178], [1.783, 9.218, 4.24], [5.294, 8.405, 2.722], [1.64, 2.583, 5.689], [10.223, 0.776, 7.337], [11.165, 5.807, 4.088], [9.179, 0.364, 1.208], [5.878, 5.128, 2.19], [10.728, 4.631, 7.105], [3.832, 0.739, 3.867], [8.645, 9.358, 9.424], [4.159, 7.302, 5.573], [2.503, 6.852, 1.892], [9.854, 3.125, 9.77], [0.609, 10.367, 9.602], [5.716, 8.803, 8.124], [3.296, 8.616, 10.574], [0.486, 10.094, 1.64], [9.377, 10.046, 4.313], [2.656, 10.606, 7.268], [8.122, 8.435, 1.346]]}}, "run_times": ["melt and quench on the learned potential PET-MAD-S 1.6 (with VASP's single points, to correct its pressure), 6 runs (98 to 101 atoms): 4,266 to 8,882 s each on 4 vCPUs (AMD EPYC, Intel Xeon).", "r²SCAN+rVV10 relaxation in VASP, 6 runs (98 to 101 atoms): 457 to 6,138 s each on 16 vCPUs (AMD EPYC, Intel Xeon).", "r²SCAN response to a field in VASP, 4 runs (98 to 101 atoms): 1,300 to 2,764 s each on 16 vCPUs (AMD EPYC, Intel Xeon).", "r²SCAN+rVV10 force constants in VASP, 4 runs (98 to 101 atoms): 500 to 1,141 s each on 16 vCPUs (AMD EPYC, Intel Xeon).", "r²SCAN+rVV10 elastic constants in VASP, 6 runs (98 to 101 atoms): 917 to 1,548 s each on 16 vCPUs (AMD EPYC, Intel Xeon).", "HSE06 levels in VASP, 4 runs (98 to 101 atoms): 296 to 317 s each on 16 vCPUs (AMD EPYC, Intel Xeon).", "r²SCAN optical spectrum in VASP, 4 runs (98 to 101 atoms): 780 to 1,353 s each on 16 vCPUs (AMD EPYC)."]}